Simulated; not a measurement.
{"material": "Cu/Ru", "family": "boundaries between two metals", "design": {"metal": "Cu", "partner": "Ru"}, "subject": "The boundary between the closest-packed planes of two metals", "method": "The DFT code: r²SCAN with PAW at 420 eV and Gaussian smearing of 0.2 eV, extrapolated to none, with Fe, Co and Ni ferromagnetic. A periodic stack has five closest-packed layers of each metal, in the smallest cell of any rotation that matches within 3%, or else 5%. The learned potential PET-OMat picks the best of 16 translations and sets the stack's period, and DFT then relaxes the atoms. Co is fcc. The clean faces are slabs of eight layers.", "check_against_measurements": {"summary": "Seven pairs were compared with values from hot multilayers and particles: Ag/Ni (0.76 J/m² for epitaxial layers, Josell 1993, or 0.44, Lewis 2000, while ours is turned by 30°), Ag/Co and Ag/Fe (An 2002 and 2003), Al/Pb (Shi 2002), Cu/Co (Watanabe 2008), Cu/Fe (0.52 to 3.3, Monzen 2002 and others) and Cu/Mo (only the geometric mean of an estimate of 0.5 to 2.0, Yeom 2024). The change between two pairs was 0.19 J/m² off, against 0.51 for predicting no change, but for the two pairs that were measured lowest, ours were 4.0 and 2.1 times the values for the same planes. No pair with Au or an hcp metal was checked, and nor was the work of separation.", "properties": {"energy of the boundary between the two metals": {"bar": "missed, with an error of 0.58 in the logarithm of the ratio between two pairs, against a bar of 0.45 and 1.07 for predicting no change, though it met an easier bar of 0.30 J/m² in their difference", "least_change_taken_as_resolved": "0.3 J/m²"}}}, "limits": "The boundary is abrupt, clean and at 0 K, and whether the two metals would mix or react there isn't tested. Its rotation is the one that gives a small cell, which needn't be the lowest in energy, and a real film may choose another. The result is the mean of the stack's two boundaries.", "values": [{"property": "energy of the boundary between the two metals", "value": 1.05, "unit": "J/m²"}, {"property": "work of separation", "value": 3.363, "unit": "J/m²"}], "report": "Cu is fcc, with neighbours 2.529 Å apart in its (111) plane, whose clean face costs 1.57 J/m².\nRu is hcp, with neighbours 2.704 Å apart in its (0001) plane, whose clean face costs 2.85 J/m².\nThe joint's cell sets 13 Cu against 12 Ru in each of five layers. To fit, their closest-packed rows are turned 16° apart, and they share a mismatch of 2.7%. The learned potential PET-OMat found and first relaxed its structure, and r²SCAN in the DFT code relaxed its atoms further if its forces asked for that. The stack's period is the potential's, and DFT's stress corrects the energy for it.\nAt 0 K the boundary costs 1.05 J/m² over the equally strained crystals. Parting it into the two unstrained, clean faces takes 3.36 J/m².", "cells": [{"cell": "periodic stack of the two metals", "k_mesh": [5, 5, 2], "energy_eV": -784461.7758073207, "stress_GPa": [[-2.1182, 0.0033, 0.0246], [0.0033, -2.1418, -0.0264], [0.0246, -0.0264, -0.4992]], "total_site_moment_bohr_magnetons": 0.0, "start_made_by": "relaxation in the learned potential PET-OMat", "start_angstrom": {"symbols": ["Cu", "Cu", "Cu", "Cu", "Cu", "Cu", "Cu", "Cu", "Cu", "Cu", "Cu", "Cu", "Cu", "Cu", "Cu", "Cu", "Cu", "Cu", "Cu", "Cu", "Cu", "Cu", "Cu", "Cu", "Cu", "Cu", "Cu", "Cu", "Cu", "Cu", "Cu", "Cu", "Cu", "Cu", "Cu", "Cu", "Cu", "Cu", "Cu", "Cu", "Cu", "Cu", "Cu", "Cu", "Cu", "Cu", "Cu", "Cu", "Cu", "Cu", "Cu", "Cu", "Cu", "Cu", "Cu", "Cu", "Cu", "Cu", "Cu", "Cu", "Cu", "Cu", "Cu", "Cu", "Cu", "Ru", "Ru", "Ru", "Ru", "Ru", "Ru", "Ru", "Ru", "Ru", "Ru", "Ru", "Ru", "Ru", "Ru", "Ru", "Ru", "Ru", "Ru", "Ru", "Ru", "Ru", "Ru", "Ru", "Ru", "Ru", "Ru", "Ru", "Ru", "Ru", "Ru", "Ru", "Ru", "Ru", "Ru", "Ru", "Ru", "Ru", "Ru", "Ru", "Ru", "Ru", "Ru", "Ru", "Ru", "Ru", "Ru", "Ru", "Ru", "Ru", "Ru", "Ru", "Ru", "Ru", "Ru", "Ru", "Ru", "Ru", "Ru", "Ru", "Ru"], "cell": [[9.242489, 0.0, 0.0], [4.621245, 8.00423, 0.0], [0.987965, 1.086213, 21.204769]], "positions": [[11.485785, 7.285856, 0.013134], [10.447429, 6.321989, 2.09757], [9.335369, 5.332862, 4.150518], [11.552198, 7.37873, 6.19309], [10.494937, 6.495502, 8.258032], [10.739374, 4.836268, -0.026515], [9.684821, 3.909522, 2.06724], [8.643771, 2.876491, 4.148312], [10.745546, 4.958939, 6.160187], [9.681187, 3.988282, 8.295334], [10.149077, 2.484596, 0.014291], [9.022765, 1.472016, 2.094], [7.980982, 0.398741, 4.140009], [10.067768, 2.500258, 6.21161], [9.08589, 1.428935, 8.308887], [8.948697, 6.614169, 0.137143], [7.884045, 5.721578, 2.14765], [6.846795, 4.687671, 4.158188], [8.99246, 6.761812, 6.247177], [7.935448, 5.670648, 8.293069], [8.141774, 4.275233, 0.036708], [7.193612, 3.251238, 2.094196], [6.172086, 2.203054, 4.142935], [8.263587, 4.28545, 6.218555], [7.187467, 3.183256, 8.303774], [7.591826, 1.830766, -0.00671], [6.562735, 0.771613, 2.097614], [5.478337, -0.242225, 4.179915], [7.618896, 1.816591, 6.211609], [6.600072, 0.817775, 8.288346], [6.419895, 6.287848, 0.120636], [5.424119, 5.115984, 2.080797], [4.381793, 4.068469, 4.102495], [6.518198, 6.120222, 6.206621], [5.419322, 4.946443, 8.168848], [5.75695, 3.731019, 0.008443], [4.75401, 2.61507, 2.062955], [3.691244, 1.626306, 4.163871], [5.796136, 3.606947, 6.169435], [4.585395, 2.605235, 8.245903], [5.210877, 1.093425, 0.041179], [4.077661, 0.162816, 2.156194], [2.963642, -0.821052, 4.195053], [5.117184, 1.183571, 6.23593], [4.027179, 0.193007, 8.324895], [3.995586, 5.602958, -0.035842], [2.968993, 4.507654, 2.02463], [1.887797, 3.51122, 4.120298], [4.051517, 5.522615, 6.123434], [2.887941, 4.628737, 8.1399], [3.420339, 3.069637, -0.028755], [2.278618, 2.083724, 2.098373], [1.210185, 1.062991, 4.164322], [3.295294, 3.08377, 6.171642], [2.177207, 2.118071, 8.280592], [2.778929, 0.64743, 0.131957], [1.559832, -0.356315, 2.141979], [0.496509, -1.439463, 4.128282], [2.627885, 0.633739, 6.248481], [1.65244, -0.517842, 8.276076], [0.176136, 0.139153, 0.029783], [-0.906178, -1.018381, 2.055936], [-1.990538, -2.062032, 4.107726], [0.189538, 0.01615, 6.182961], [-0.752309, -1.037071, 8.178934], [14.759291, 10.868055, 10.536753], [13.971843, 9.570599, 12.626968], [14.750578, 10.898136, 14.761876], [13.977424, 9.557336, 16.895369], [14.728989, 10.883884, 18.977384], [12.418124, 9.577898, 10.538336], [11.664289, 8.235877, 12.610989], [12.436204, 9.566366, 14.762037], [11.66986, 8.235099, 16.888037], [12.434448, 9.592555, 18.976798], [12.382415, 6.887683, 10.537482], [11.665163, 5.552124, 12.596616], [12.435566, 6.897441, 14.742135], [11.675088, 5.567155, 16.8725], [12.462256, 6.921843, 18.956704], [10.164506, 10.929431, 10.5315], [9.365772, 9.571091, 12.603585], [10.126237, 10.900787, 14.749419], [9.347019, 9.57249, 16.895955], [10.087391, 10.913922, 18.964896], [10.112749, 8.218747, 10.524955], [9.357198, 6.891476, 12.605872], [10.125795, 8.23387, 14.743392], [9.368459, 6.90273, 16.895393], [10.141725, 8.278932, 18.95292], [10.124814, 5.526458, 10.533027], [9.356283, 4.219671, 12.623426], [10.129131, 5.56409, 14.748525], [9.364619, 4.232684, 16.895461], [10.15835, 5.585914, 18.964871], [7.845365, 9.553658, 10.523936], [7.040607, 8.236869, 12.606851], [7.817325, 9.563469, 14.74404], [7.045904, 8.217828, 16.894258], [7.768294, 9.548396, 18.954412], [7.812637, 6.920895, 10.526782], [7.048896, 5.566917, 12.607848], [7.819569, 6.898157, 14.742642], [7.047976, 5.560377, 16.887157], [7.853421, 6.858047, 18.954206], [7.837832, 4.250215, 10.536095], [7.054865, 2.89984, 12.625627], [7.818322, 4.23129, 14.760476], [7.03905, 2.900821, 16.896033], [7.83884, 4.219856, 18.976097], [5.473216, 8.246134, 10.533562], [4.723769, 6.907646, 12.600535], [5.506622, 8.230067, 14.749582], [4.735638, 6.889602, 16.870748], [5.512986, 8.193259, 18.963303], [5.512911, 5.616301, 10.540067], [4.747541, 4.235111, 12.59698], [5.507073, 5.565133, 14.74135], [4.728686, 4.233971, 16.871622], [5.511572, 5.532155, 18.955722], [3.226748, 4.195233, 10.543631], [2.426039, 2.889602, 12.608198], [3.196684, 4.227421, 14.74243], [2.421974, 2.894287, 16.889907], [3.162517, 4.237346, 18.958534]]}, "relaxed_by_dft_angstrom": {"symbols": ["Cu", "Cu", "Cu", "Cu", "Cu", "Cu", "Cu", "Cu", "Cu", "Cu", "Cu", "Cu", "Cu", "Cu", "Cu", "Cu", "Cu", "Cu", "Cu", "Cu", "Cu", "Cu", "Cu", "Cu", "Cu", "Cu", "Cu", "Cu", "Cu", "Cu", "Cu", "Cu", "Cu", "Cu", "Cu", "Cu", "Cu", "Cu", "Cu", "Cu", "Cu", "Cu", "Cu", "Cu", "Cu", "Cu", "Cu", "Cu", "Cu", "Cu", "Cu", "Cu", "Cu", "Cu", "Cu", "Cu", "Cu", "Cu", "Cu", "Cu", "Cu", "Cu", "Cu", "Cu", "Cu", "Ru", "Ru", "Ru", "Ru", "Ru", "Ru", "Ru", "Ru", "Ru", "Ru", "Ru", "Ru", "Ru", "Ru", "Ru", "Ru", "Ru", "Ru", "Ru", "Ru", "Ru", "Ru", "Ru", "Ru", "Ru", "Ru", "Ru", "Ru", "Ru", "Ru", "Ru", "Ru", "Ru", "Ru", "Ru", "Ru", "Ru", "Ru", "Ru", "Ru", "Ru", "Ru", "Ru", "Ru", "Ru", "Ru", "Ru", "Ru", "Ru", "Ru", "Ru", "Ru", "Ru", "Ru", "Ru", "Ru", "Ru", "Ru", "Ru", "Ru"], "cell": [[9.242489, 0.0, 0.0], [4.621245, 8.00423, 0.0], [0.987965, 1.086213, 21.204769]], "positions": [[11.512653, 7.290519, 0.039722], [10.452035, 6.326636, 2.109075], [9.335684, 5.336596, 4.150229], [11.553359, 7.379744, 6.180756], [10.49988, 6.495098, 8.232461], [10.738212, 4.85277, 0.004702], [9.679574, 3.91648, 2.080937], [8.64281, 2.878664, 4.147525], [10.745465, 4.959043, 6.149526], [9.688613, 3.985287, 8.265288], [10.133023, 2.506699, 0.041199], [9.021423, 1.475159, 2.10609], [7.983301, 0.397057, 4.140296], [10.065806, 2.499723, 6.1974], [9.079803, 1.424654, 8.2779], [8.954298, 6.624047, 0.161383], [7.882705, 5.723374, 2.161037], [6.846446, 4.686745, 4.158191], [8.993725, 6.762517, 6.233457], [7.944699, 5.671012, 8.264307], [8.127596, 4.290997, 0.062601], [7.191507, 3.248945, 2.105044], [6.17142, 2.200798, 4.141891], [8.26473, 4.285569, 6.204772], [7.188195, 3.190869, 8.272856], [7.592705, 1.832726, 0.018749], [6.567176, 0.771139, 2.108362], [5.480075, -0.242644, 4.178488], [7.619193, 1.81743, 6.196073], [6.594229, 0.825174, 8.258044], [6.419582, 6.278227, 0.144738], [5.425891, 5.109033, 2.092866], [4.382273, 4.066058, 4.103391], [6.51991, 6.118894, 6.194769], [5.421652, 4.950265, 8.148368], [5.74623, 3.703907, 0.035161], [4.749933, 2.608157, 2.076457], [3.688821, 1.625941, 4.162445], [5.797311, 3.60511, 6.157896], [4.584293, 2.606332, 8.219319], [5.207379, 1.077177, 0.067139], [4.077666, 0.162089, 2.170417], [2.96287, -0.820214, 4.194625], [5.115685, 1.183135, 6.220409], [4.027728, 0.192399, 8.296386], [4.005192, 5.593483, -0.004538], [2.968426, 4.507788, 2.039299], [1.886286, 3.513347, 4.119868], [4.052732, 5.521072, 6.113446], [2.891745, 4.621406, 8.120178], [3.405776, 3.064954, 0.002269], [2.271488, 2.085656, 2.110377], [1.209014, 1.063701, 4.164716], [3.29305, 3.082501, 6.158511], [2.173619, 2.108738, 8.251032], [2.769367, 0.649975, 0.156794], [1.560263, -0.355824, 2.155676], [0.498601, -1.441516, 4.129729], [2.627987, 0.632373, 6.23465], [1.651648, -0.52193, 8.249271], [0.193171, 0.1463, 0.056835], [-0.897838, -1.018814, 2.069358], [-1.988464, -2.062741, 4.10874], [0.190155, 0.015601, 6.173271], [-0.756807, -1.039922, 8.15959], [14.759117, 10.864449, 10.505094], [13.971616, 9.570976, 12.60574], [14.75031, 10.896311, 14.760634], [13.978486, 9.558284, 16.915824], [14.729051, 10.884587, 19.003458], [12.413886, 9.578398, 10.505957], [11.665269, 8.236906, 12.589635], [12.434647, 9.568149, 14.761219], [11.66846, 8.233838, 16.911154], [12.43649, 9.593991, 19.002745], [12.38117, 6.892715, 10.514374], [11.665309, 5.554178, 12.574205], [12.434311, 6.899096, 14.743898], [11.67488, 5.567345, 16.890859], [12.462676, 6.923719, 18.986748], [10.159461, 10.926799, 10.505443], [9.363333, 9.570588, 12.582031], [10.125489, 10.90207, 14.748813], [9.348657, 9.570991, 16.922602], [10.096496, 10.915601, 18.993603], [10.109636, 8.223998, 10.495867], [9.358033, 6.893155, 12.582681], [10.125142, 8.234974, 14.741041], [9.367295, 6.902092, 16.92201], [10.143964, 8.276091, 18.979883], [10.123507, 5.531334, 10.506906], [9.35606, 4.219608, 12.601847], [10.129185, 5.56423, 14.747869], [9.364173, 4.232696, 16.91634], [10.154947, 5.578695, 18.993657], [7.840498, 9.548113, 10.495217], [7.04114, 8.234891, 12.583903], [7.816718, 9.562494, 14.741503], [7.046887, 8.220173, 16.920502], [7.771457, 9.55243, 18.981895], [7.817414, 6.919176, 10.4972], [7.049875, 5.565384, 12.584874], [7.820615, 6.89834, 14.74039], [7.048524, 5.562479, 16.909594], [7.850962, 6.858124, 18.981883], [7.840547, 4.251926, 10.505679], [7.054614, 2.899062, 12.604261], [7.81986, 4.232243, 14.759367], [7.039899, 2.900069, 16.91656], [7.840419, 4.219541, 19.002199], [5.475066, 8.242643, 10.506294], [4.726296, 6.905381, 12.579327], [5.506354, 8.229627, 14.748709], [4.736436, 6.890203, 16.889232], [5.510619, 8.199763, 18.993399], [5.517158, 5.61333, 10.516959], [4.744362, 4.233784, 12.574329], [5.507698, 5.5656, 14.743115], [4.729462, 4.233494, 16.889783], [5.514089, 5.532754, 18.986045], [3.221935, 4.194527, 10.519661], [2.424817, 2.890197, 12.584779], [3.195459, 4.226461, 14.744981], [2.424033, 2.893316, 16.912175], [3.161285, 4.237047, 18.987872]]}}], "run_times": ["r²SCAN equation of state in the DFT code (1 atoms): 16 s on 16 vCPUs (Intel Xeon).", "r²SCAN lattice constants in the DFT code (2 atoms): 54 s on 16 vCPUs (Intel Xeon).", "search for the joint's structure with the learned potential PET-OMat (125 atoms): 67 s on 16 vCPUs (Intel Xeon).", "r²SCAN relaxation (125 atoms): 710 s on 60 vCPUs (Intel Xeon).", "r²SCAN energy of the strained crystal, 4 runs (1 atoms): 7 to 12 s each on 16 vCPUs (Intel Xeon).", "r²SCAN relaxation, 2 runs (8 atoms): 19 to 21 s each on 16 vCPUs (Intel Xeon)."]}